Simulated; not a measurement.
{"formula": "CaBiTeO6", "space_group": "P-31c", "property": "band gap", "method": {"name": "HSE06, without phonons or spin–orbit coupling", "program": "dft", "known_error": "We have no test on such magnets, and in our tests on 44 magnetic insulators of 3d metals HSE06 missed the measured gap by 0.7 eV on average."}, "notes": ["The least direct gap is taken within one spin.", "Spin–orbit coupling, which is left out, may narrow or close this gap.", "In our tests on 266 insulators with bismuth, it took 0.45 eV off the gap in the median, and up to 1.7.", "HSE06 with spin–orbit coupling isn't set up here for magnets.", "The remaining notes are on the crystal's structure and ground state.", "Without a U, r²SCAN can turn an insulating oxide or halide with moments into a metal.", "r²SCAN can give a metal moments that are too large, or that the real one lacks, and can choose the wrong order.", "By the formula's charges, its Bi or Te has a partly filled s shell, so in the real crystal those ions may split into two valences, and have no moments. In our tests the lowest forms of BaBiO₃, SrBiO₃ and BiO₂ had two Bi sites and no moments."], "caution": "The crystal's structure or ground state is in some doubt; see the notes after the results.", "values": {"band_gap_eV": 0.4, "gap_type": "between opposite spins", "valence_top_at": "M", "conduction_bottom_at": "Γ", "least_direct_gap_eV": 2.11, "least_direct_gap_at": "Γ", "band_gap_with_spin_orbit_eV": null, "sizes_of_the_largest_moments_within_atomic_spheres_μB": {"Bi": 0.14, "O": 0.13}}, "structure": {"cell": {"a": 5.537, "c": 9.727}, "sites": [["Ca", "2b", 0, 0, 0], ["Bi", "2c", "1/3", "2/3", 0.25], ["Te", "2d", "2/3", "1/3", 0.25], ["O", "12i", 0.0414, 0.3821, 0.6369]], "relaxed_in": "r²SCAN", "starting_structure": "a calculated one from the Alexandria database"}, "ground_state": {"method": "r²SCAN", "program": "dft", "energy_above_hull_meV_per_atom": 97, "band_gap_eV": 0.0, "band_gap_with_spin_orbit_eV": 0.0, "magnetic_order": "ferromagnetic", "kind_of_order_is_decided_in_this_method": false}, "notes_on_the_results": {"notes": ["The valence top is in the majority spin, and the conduction bottom in the other.", "The remaining notes are on the crystal's structure and ground state.", "The magnetic order is undecided, since a rougher run with opposed spins, which are slight within the atomic spheres, ended near or below parallel spins and wasn't followed up."]}, "run_times": {"this_property": ["HSE06 single point with band energies, 2 runs (18 atoms, 75 k-points, bands at 3 k-points, spin-polarised): 68 to 96 s each on 16 vCPUs (AMD EPYC)."]}}